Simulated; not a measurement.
{"step": "CH2CCHCC* → CHCCHCC* + H*", "face": "RhAl(110)", "about": "Part of a network of reactions for the thermal atomic layer deposition of RhAl on itself. The slab was cut from the crystal at rev-vdW-DF2's lattice (a = 2.990 Å), and is 6.4 Å thick, with its lowest 50% of atoms held and Al and Rh outermost. In rev-vdW-DF2 it had the lowest surface energy of 8 endings of 5 low-index faces that aren't polar, each in its smallest cell, at chemical potentials midway between those of the film's equilibria with its two neighbouring solids. In rev-vdW-DF2's tests of this slab with Cl, CO and an adatom, a finer k-mesh than the energies' moved an energy of adsorption by up to 0.04 eV (2.3%), a wider cell (where the site was the same) by 0.009 eV (0.5%), and more held layers by 0.06 eV (3.7%), where the percentages are of those energies' mean size.", "method": "Plane-wave PAW DFT in our DFT code. rev-vdW-DF2 made the structures and vibrations, from starts that learned potentials proposed, and r²SCAN+rVV10, optB88-vdW and RPBE are single points on those structures. optB88-vdW is close kin to rev-vdW-DF2, so their agreement shows little, and RPBE has no dispersion, so it binds large fragments too weakly. A star marks what is adsorbed. Each fragment is alone in its cell on a clean face, where a film that grows is crowded and rough. Energies are electronic, with no zero-point energy unless they say so. The slab is Al32Rh32, with its lowest 32 atoms held, in a cell of 1.01 nm² by 22.5 Å, with a dipole correction. Its k-mesh is 2×2 shifted for structures and 3×3 for energies, which are extrapolated from a Gaussian smearing of 0.2 eV. Each energy had a search for lower electronic states. rev-vdW-DF2's also tested for a magnet, and the other methods have spin only where it found one. Wavenumbers are with the slab held still, so by the reduced mass the stretch of a bond to one of its atoms is too low, by up to about half where that atom is much the lighter. Reactants and products are each at their lowest found, and apart, from runs that aren't among those timed here. Atoms count as bonded within 1.22 times the sum of their covalent radii plus 0.1 Å, and hollows of different stacking aren't told apart.", "search": "The learned potential PET-MAD began 18 scans and 40 guesses with the bonds half made, and refined the lowest, which it also tried at 24 other places. Another learned potential climbed from 32 copies of the lowest tops. DFT tried 2 of the lowest paths, and a lower one may exist. Moves between sites and conformers are taken to be faster than the step. One calculator jumped between all these structures, which is the likely cause of any warning on its trajectory's energy.", "known_errors": ["Against 15 barriers of small molecules on Ru, Rh, Ir and NiAl, derived from measurements (three are those of functionals that match molecular beams, one of them RPBE), the mean absolute error was 0.41 eV (46% of the mean size) in rev-vdW-DF2, 0.50 (55%) in r²SCAN+rVV10, 0.35 (39%) in optB88-vdW and 0.16 (18%) in RPBE. On average rev-vdW-DF2 put the 7 from the gas 0.56 eV (77%) too low, the 5 splittings on the surface 0.29 eV (31%) too low and the 3 recombinations 0.28 eV (22%) too high. In rev-vdW-DF2, 29 differences between them of over 0.2 eV (0.87 on average) were 58% off, and 86% had the right sign. So rev-vdW-DF2 missed our pass mark (0.2 eV and 25%, with differences under 50% off and 85% right in sign). RPBE met it. Trends between faces are barely tested. No measured case had a halogen, a precursor or a large ligand, or was on Mo or a silicide.", "A random 162 steps were searched again on PET-MAD alone, about three times as hard and from another seed. In rev-vdW-DF2 its top was over 0.1 eV lower (about 14% of a typical barrier) in 24, and that much higher in 11. Only 10 of the lower ones were converged saddles that lead to the products, and those were at most 0.5 eV lower.", "As a test of the program alone, VASP made r²SCAN+rVV10 single points on the same structures for 1099 steps of smaller fragments without spin. Its barriers differed from our DFT code's by a mean 0.004 eV (0.6% of their mean size), and by at most 0.03."], "outcome": "The top is a saddle that was converged on DFT's forces, with a negative curvature along its mode. DFT relaxations from its two sides gave the structures before and after it. Those could stop at 0.05 eV/Å, so either may be a shelf and no true minimum.", "top_above_the_reactants_eV": {"rev-vdW-DF2": 0.59, "r²SCAN+rVV10": 0.48, "optB88-vdW": 0.78, "RPBE": 0.62, "range": "0.30 eV, 49% of their mean size (0.30 eV without RPBE)"}, "reaction_energy_eV": {"rev-vdW-DF2": -0.06, "r²SCAN+rVV10": -0.23, "optB88-vdW": 0.11, "RPBE": -0.02, "range": "0.34 eV, 324% of their mean size (0.34 eV without RPBE)", "signs": "differ"}, "rates": {"about": "By transition-state theory, at kT/h over the highest in free energy of the top and the two sides, with no tunnelling, diffusion or count of equivalent paths. Where two fragments meet, a constant is per site, and is to be multiplied by both coverages. The adsorbate's atoms vibrate harmonically on a rigid slab, with imaginary modes and those under 50 cm⁻¹ raised to that, which understates the entropy of what is loosely bound.", "°C": [200, 300, 400], "forward": {"rev-vdW-DF2_zero_point_change_to_the_top_eV": -0.16, "rev-vdW-DF2_prefactor_over_the_top_at_300_°C_per_s": "2.3e+13", "log10_rate_constant_per_s": {"rev-vdW-DF2": [8.6, 9.6, 10.2], "r²SCAN+rVV10": [9.9, 10.6, 11.1], "optB88-vdW": [6.7, 8.0, 8.8], "RPBE": [8.4, 9.3, 10.0], "range": [3.2, 2.6, 2.3], "range_without_RPBE": [3.2, 2.6, 2.3]}}, "backward": {"rev-vdW-DF2_zero_point_change_to_the_top_eV": 0.01, "rev-vdW-DF2_prefactor_over_the_top_at_300_°C_per_s": "1.0e+13", "log10_rate_constant_per_s": {"rev-vdW-DF2": [5.9, 7.1, 8.0], "r²SCAN+rVV10": [5.3, 6.7, 7.6], "optB88-vdW": [5.8, 7.1, 8.0], "RPBE": [6.0, 7.3, 8.2], "range": [0.7, 0.6, 0.6], "range_without_RPBE": [0.6, 0.4, 0.4]}}}, "in_rev-vdW-DF2": {"apart": {"CH2CCHCC*": "C to 1 Al and 2 Rh; C to 1 Al and 1 Rh (×2); C to 1 Al; C to 1 Rh", "CHCCHCC*": "C to 1 Al and 2 Rh (×2); C to 1 Al and 1 Rh (×2)", "H*": "H to 1 Al and 2 Rh"}, "along_the_path": {"before": {"eV_against_the_top_on_the_structures_mesh": -0.63, "parting_C6–H7_Å": 1.1, "bonded": "C to 1 Al and 2 Rh; C to 1 Al and 1 Rh; C to 1 Rh (×2)"}, "top": {"eV_against_the_top_on_the_structures_mesh": 0.0, "parting_C6–H7_Å": 1.63, "bonded": "C to 1 Al and 2 Rh; C to 1 Al and 1 Rh (×2); C to 2 Rh; H to 1 Rh"}, "after": {"eV_against_the_top_on_the_structures_mesh": -0.46, "parting_C6–H7_Å": 3.02, "bonded": "C to 1 Al and 2 Rh (×2); C to 1 Al and 1 Rh (×2); H to 2 Rh"}}, "at_the_top": {"bonds_to_the_slab_Å": {"C1–Rh(s)": [2.02, 2.32], "C1–Al(s)": [2.16], "C2–Al(s)": [2.33], "C2–Rh(s)": [2.42], "C5–Rh(s)": [2.05], "C5–Al(s)": [2.37], "C6–Rh(s)": [2.15, 2.23], "H7–Rh(s)": [1.64]}, "own_bonds_Å": {"C1–C2": 1.28, "C2–C3": 1.43, "C3–H4": 1.1, "C3–C5": 1.37, "C5–C6": 1.4, "C6–H8": 1.1}, "bader_charge_e": -1.42, "bader_charges_e": {"C1": -0.43, "C2": -0.48, "C3": 0.04, "H4": 0.08, "C5": -0.39, "C6": -0.29, "H7": -0.02, "H8": 0.07}, "work_function_eV": {"clean": 5.05, "with_it": 4.45}, "d_band_centre_of_the_bonded_atoms_when_clean_eV": -1.61, "largest_move_of_a_slab_atom_Å": 0.21, "wavenumbers_cm-1": "778i 118 201 239 264 308 321 377 399 419 482 523 590 733 852 935 1019 1088 1242 1555 1803 1807 3011 3034", "structure_Å": "C1 0.00 0.00 1.33; C2 -0.10 -1.21 1.76; C3 0.06 -2.51 2.32; H4 -0.51 -2.78 3.23; C5 0.83 -3.43 1.66; C6 1.25 -4.76 1.62; H7 0.03 -5.85 1.64; H8 1.88 -5.19 2.41; Al(s) 1.26 -0.98 -0.11; Rh(s) -1.57 -0.86 -0.14; Rh(s) 0.12 1.44 -0.08; Al(s) -0.76 -3.32 -0.09; Rh(s) 1.92 -3.49 -0.08; Rh(s) 0.24 -5.79 0.02"}}, "run_times": ["a search for a fragment's poses with the learned potential PET-MAD (72 atoms): 415 s on 16 vCPUs (Intel Xeon).", "a search for a step's saddles with the learned potential PET-MAD (72 atoms): 414 s on 16 vCPUs (Intel Xeon).", "rev-vdW-DF2 search for a saddle and its ends in our DFT code, with the learned potential PET-MAD choosing the steps (72 atoms): 476 s on 16 vCPUs (Intel Xeon).", "rev-vdW-DF2 relaxation of a slab in our DFT code (64 atoms): 21 s on 16 vCPUs (AMD EPYC).", "rev-vdW-DF2 single point on a slab in our DFT code, with a search for lower electronic states, 3 runs (64 to 72 atoms): 12 to 159 s each on 16 vCPUs (AMD EPYC).", "r²SCAN+rVV10 single point on a slab in our DFT code, with a search for lower electronic states, 2 runs (64 to 72 atoms): 55 to 74 s each on 16 vCPUs (AMD EPYC).", "optB88-vdW single point on a slab in our DFT code, with a search for lower electronic states, 2 runs (64 to 72 atoms): 19 to 24 s each on 16 vCPUs (AMD EPYC).", "RPBE single point on a slab in our DFT code, with a search for lower electronic states, 2 runs (64 to 72 atoms): 16 to 26 s each on 16 vCPUs (AMD EPYC).", "searches for saddles and their ends with a learned potential, and not DFT (72 atoms): 19 s on one shared H100.", "rev-vdW-DF2 force constants of an adsorbate by finite differences in our DFT code, 2 runs (72 atoms): 243 to 614 s each on 16 vCPUs (AMD EPYC, Intel Xeon)."]}